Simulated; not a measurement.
{"formula": "Am3Bi", "space_group": "P6_3/mmc", "property": "Bader charges", "method": {"name": "r²SCAN+rVV10, with Bader's analysis of the density", "program": "our DFT code", "known_error": "In our tests on over 100 crystals, our DFT code's and VASP's mean charges of an element differed by 0.01 e in the median, and by about 0.3 e at most, in perchlorates, where our DFT code's match a calculation with all the electrons."}, "notes": ["A Bader charge is not an oxidation state: in a salt it's usually smaller, and in an alloy it also counts how the atoms share the space.", "Our own script averages the atoms' charges, and gives any maximum of the density on a bond between two like atoms of a non-metal or metalloid to those atoms.", "Electrons between the atoms, as in an electride, count as an atom's unless the density has a maximum there.", "The values leave out spin–orbit coupling.", "The remaining notes are on the crystal's structure and ground state.", "Nearly all the compounds of Am from which the hull is built are copies of like elements' compounds, so a missing competing phase is likelier than usual.", "A partly filled 5f shell has several states in r²SCAN, and a calculation can end in one that is up to 0.1 eV per atom above the lowest, with another gap and another ranking of the magnetic orders. In our tests, r²SCAN's volumes for metals with moments on americium ran from 4 to 15% too large. In our tests against measurement, r²SCAN bound trivalent americium too weakly, by about 0.8 eV for each Am atom, and tetravalent by 0.4. So it can make americium divalent where it really isn't.", "The ground state's moments on americium are the spins alone, without the orbital moments that spin–orbit coupling brings. In trivalent americium, the usual kind, the orbital moment cancels the spin, so americium may really have no moment.", "DFT can miss strong correlation in the 5f bands of americium, so the real states at the Fermi level may be quite different.", "r²SCAN+rVV10 can give a metal moments that are too large, or that the real one lacks, and can choose the wrong order."], "caution": "The crystal's structure or ground state is in some doubt; see the notes after the results.", "structure": {"cell": {"a": 7.004, "c": 5.684}, "sites": [["Am", "6h", 0.8283, 0.6566, 0.25], ["Bi", "2c", "1/3", "2/3", 0.25]], "relaxed_in": "r²SCAN+rVV10", "starting_structure": "a guess, made by putting other elements into another crystal's structure, with its cell estimated from like compounds, by learned potentials and a fit to DFT's volumes"}, "values": {"mean_charges_e": {"Am": 0.49, "Bi": -1.48}, "mean_basin_volumes_Å3": {"Am": 27.6, "Bi": 37.9}}, "ground_state": {"method": "r²SCAN+rVV10", "program": "our DFT code", "energy_above_hull_meV_per_atom": 2, "magnetic_order": "ferromagnetic"}, "notes_on_the_results": {"notes": ["The remaining notes are on the crystal's structure and ground state.", "Spin–orbit coupling takes the ground state's density of states at the Fermi level from 0.91 to 1.28 per eV per atom. So large a change may come from a sharp peak, and is then unreliable."]}, "run_times": {"this_property": ["Our DFT code, r²SCAN+rVV10 single point with Bader charges (8 atoms, 441 k-points, spin-polarised): 55 s on 16 vCPUs (Intel Xeon)."]}}